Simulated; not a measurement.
{"material": "amorphous SiO₂/largely crystalline HfO₂ with an oxide layer of C, at 10.9×10¹⁴ cations/cm²", "family": "thinner and thicker dipole layers between amorphous silica and largely crystalline hafnia", "design": {"dopant": "C", "codopant": null, "share": 50, "cations": 12}, "added_cations_1e14_per_cm2": {"C": 10.88}, "method": "Learned potentials made this structure. NEP89 quenched the two films, and PET-MAD relaxed them, and then, with every mass set to 25 u, melted the middle of the stack at 5000 K, held it at 3200 K for 4.5 ps, cooled it to 1400 K in 9 ps and then to 100 K, and relaxed it. r²SCAN at 500 eV (PAW, Γ point, dipole correction) then relaxed it for up to 12 steps, towards 0.12 eV/Å. Atoms tagged 0 stayed where the potentials put them, and those tagged 2 moved as one body. The undoped stacks' and crystalline oxides' values were calculated beforehand in the DFT code, with the same PAW files. A threshold shift is the vacuum step of a blank, which is the same stack with a layer of HfO₂, less this stack's. In trials with C alone, at eight cations a cell, no chain of bonds joined the silica to the hafnia in 12 of 16 cells. The shift of such a cell is that of two separate faces with the oxide between them, and not of a bonded gate stack. About half of the carbon was free CO₂. The blank's layer has as many cations as this one. What HSE06 adds to the blank is taken from a blank with eight. No cell was tested for whether bonds still join the silica to the hafnia.", "check_against_measurements": "At this dose the method failed its check. With La, Al and Y, mean shifts from the blank were 0.37 V off, where predicting no shift gives 0.29, though the three came out in the measured order. From the stack with no layer, which wasn't the check's zero, they were 0.20 V off. The measured values were interpolated or scaled from other doses, and the other elements and quantities are unchecked at this one. No measured shift was compared for C.", "limits": "There is no silicon channel, gate metal or fixed charge, and the layer was put at the interface by hand. The potentials have no explicit long-range electrostatics. PET-MAD's energies favour large dipoles more than r²SCAN's do, so it probably exaggerates differences between layers. The slab's free faces can set its gap. The melt's height is fixed by an assumed volume for each oxide, which the added thickness mostly repeats.", "note": "This is one small glass. Its step scatters from glass to glass by 0.6 to 1.2 V, depending on the layer, so only the mean of many is a prediction. A state's shares are as the DFT code divides it among the atoms, and another division would give other shares.", "zero_of_the_shifts": "The blank only adds HfO₂ to HfO₂, which should shift nothing, yet its vacuum step lies 0.41 ± 0.05 V from that of the stack with no layer, for an unknown cause. So the zero of these shifts is unsure by about that much, and those from the blank were mostly more negative than the measured ones.", "r2SCAN": {"vacuum_step_hafnia_less_silica_eV": -0.069, "slab_gap_eV": 4.315, "highest_filled_state_shares": {"O": 0.95, "Si": 0.0, "Hf": 0.05, "C": 0.0}, "lowest_empty_state_shares": {"O": 0.71, "Si": 0.26, "Hf": 0.0, "C": 0.03}, "threshold_shift_V": -1.188, "largest_force_left_eV_per_angstrom": 1.6, "dopants": {"C": {"effective_coordination_number": 2.08, "oxygen_bond_angstrom": 1.171, "share_of_its_oxygens_on_Si": 0.0, "share_of_its_oxygens_on_Hf": 0.24}}, "Si_O_Si_bridges": 48, "oxygens_on_one_Si": 0, "O_O_bonds": 0}, "HSE06_on_that_structure": {"vacuum_step_hafnia_less_silica_eV": -0.098, "slab_gap_eV": 5.27}, "structure_from_the_learned_potentials": {"cell_angstrom": [10.5, 10.5, 32.0], "elements": "O Si Si O O Si Si O O Si O O Si O O O O O Si O O O O O O O O O Si O O Si O O O Si Si O O O Si O O O Si O O Si O O Si Si Si O Si O O O O Si O O Si Si Si O Si Si O O O O Hf Hf O Hf Hf O O O Hf Hf O O O O O O O O O O Hf O O O Hf Hf Hf O O O O O O Hf O Hf O O O O O O O O O Hf Hf Hf O O O Hf O O O Hf O O Hf Hf Hf O O Hf O O Hf O O Hf O Hf O O C O C O O O O O O C C C O O C C O O O O O O O C C C O O C C O O O O", "tags": "100010111110100100110000101010101110111100001000010111000110101000100110121112112212122212122221121221112221121211222221211111121211212222111122111111111111111111111111111111111111", "positions_angstrom": [[10.265, 0.075, 9.873], [2.773, 7.508, 5.984], [5.548, 6.995, 6.788], [3.584, 1.217, 7.729], [2.56, 1.402, 10.074], [3.217, 6.475, 8.494], [10.362, 5.026, 10.503], [2.862, 2.854, 12.187], [4.383, 10.071, 9.843], [4.59, 9.785, 11.451], [8.244, 2.534, 9.099], [2.497, 7.604, 7.583], [2.418, 1.353, 11.695], [8.548, 8.969, 5.826], [0.393, 4.509, 6.562], [10.32, 8.99, 12.037], [6.854, 7.806, 7.3], [10.115, 5.268, 8.925], [3.93, 1.039, 9.274], [4.437, 8.194, 11.814], [9.142, 8.653, 8.396], [6.147, 5.694, 6.026], [2.276, 0.732, 5.596], [8.913, 0.657, 7.363], [1.35, 4.447, 10.805], [10.33, 0.14, 5.218], [0.885, 0.976, 12.084], [8.212, 4.478, 7.27], [10.199, 0.011, 11.51], [4.796, 1.503, 5.446], [9.177, 4.043, 11.04], [2.027, 4.667, 6.516], [3.072, 6.803, 10.032], [8.723, 0.357, 12.032], [5.134, 2.062, 9.67], [0.05, 9.358, 8.816], [5.298, 3.67, 9.443], [3.458, 0.198, 12.221], [6.067, 10.296, 11.899], [1.923, 7.634, 12.153], [6.69, 4.342, 6.727], [7.545, 0.778, 5.102], [4.416, 7.71, 5.831], [2.776, 3.269, 6.106], [7.318, 0.608, 11.279], [5.593, 3.934, 7.869], [2.401, 5.958, 5.548], [9.656, 5.201, 7.378], [9.346, 6.672, 6.767], [7.214, 2.218, 11.498], [8.824, 0.057, 5.831], [2.882, 4.248, 11.331], [0.579, 7.804, 11.277], [0.852, 8.279, 9.738], [1.202, 10.078, 5.924], [2.55, 5.073, 8.004], [4.798, 6.534, 8.148], [10.224, 6.442, 11.261], [3.92, 4.219, 10.071], [6.364, 1.635, 5.859], [6.596, 4.297, 10.193], [6.475, 1.238, 7.442], [7.853, 3.31, 10.484], [3.366, 1.736, 6.213], [7.773, 1.135, 8.425], [0.888, 9.844, 7.514], [3.306, 7.038, 11.605], [8.456, 7.984, 7.092], [6.737, 3.186, 5.614], [3.445, 5.522, 12.212], [7.414, 0.196, 9.696], [1.851, 8.677, 5.33], [4.582, 3.204, 22.756], [4.582, 2.2, 26.472], [1.061, 4.828, 21.43], [8.072, 3.177, 22.758], [1.132, 8.508, 22.747], [2.831, 1.052, 26.896], [1.584, 7.405, 20.872], [8.11, 9.82, 21.287], [2.829, 10.118, 25.368], [6.334, 10.116, 25.367], [7.983, 7.026, 21.16], [4.582, 3.453, 24.89], [2.888, 4.594, 23.207], [6.334, 8.744, 26.837], [9.832, 8.743, 26.848], [8.093, 8.705, 24.885], [0.61, 5.587, 16.547], [2.83, 6.305, 26.897], [6.34, 9.856, 23.201], [4.582, 0.729, 25.081], [9.829, 4.863, 25.373], [8.081, 5.981, 25.077], [6.333, 1.052, 26.895], [2.835, 9.862, 23.248], [6.304, 5.872, 21.594], [4.581, 7.451, 26.469], [9.642, 5.752, 21.429], [1.074, 8.705, 24.885], [8.084, 3.455, 24.888], [9.948, 7.319, 22.704], [6.346, 7.331, 23.041], [6.286, 5.723, 19.156], [1.081, 0.732, 25.08], [2.828, 4.864, 25.375], [4.58, 5.978, 25.082], [9.851, 0.645, 21.619], [6.324, 4.602, 23.22], [6.333, 3.493, 26.843], [1.109, 1.878, 21.219], [8.084, 0.732, 25.077], [3.838, 2.575, 15.702], [9.742, 4.596, 23.195], [1.08, 3.454, 24.893], [2.827, 8.744, 26.837], [6.331, 6.303, 26.896], [8.084, 2.199, 26.47], [6.331, 4.865, 25.372], [2.98, 5.843, 21.525], [4.583, 8.704, 24.885], [2.825, 7.311, 22.983], [1.109, 9.919, 21.327], [6.324, 0.622, 21.597], [9.942, 0.264, 19.2], [9.843, 2.083, 23.035], [4.604, 4.569, 21.256], [8.083, 7.451, 26.468], [4.647, 7.064, 21.204], [9.827, 3.491, 26.846], [8.105, 8.433, 22.707], [2.831, 0.676, 21.675], [1.078, 7.452, 26.469], [2.823, 2.092, 23.084], [9.828, 6.299, 26.897], [9.832, 10.113, 25.37], [9.831, 1.048, 26.898], [1.079, 5.98, 25.081], [4.593, 8.453, 22.743], [8.006, 4.535, 21.239], [6.327, 2.062, 23.034], [1.078, 3.283, 22.748], [2.831, 3.494, 26.848], [1.081, 2.198, 26.475], [7.651, 7.301, 13.806], [10.482, 6.551, 19.588], [9.13, 3.093, 18.46], [6.346, 0.123, 19.205], [6.006, 9.634, 18.69], [7.792, 6.13, 17.445], [4.564, 1.791, 21.229], [9.849, 9.839, 23.224], [5.073, 2.304, 17.647], [6.718, 2.535, 14.598], [0.892, 7.883, 16.696], [6.59, 3.49, 13.955], [1.23, 6.663, 19.825], [10.066, 4.035, 14.422], [2.184, 6.031, 19.312], [5.689, 8.66, 18.168], [7.04, 5.933, 18.291], [0.75, 6.734, 16.623], [3.328, 9.904, 15.5], [5.458, 9.374, 14.753], [7.404, 7.445, 11.506], [3.814, 6.745, 14.994], [9.814, 3.776, 19.102], [4.543, 9.846, 21.294], [9.978, 5.056, 13.877], [4.457, 2.447, 16.672], [4.388, 9.636, 15.117], [9.4, 9.956, 18.556], [10.135, 3.012, 14.963], [5.235, 5.256, 16.06], [4.528, 5.997, 15.513], [7.532, 7.372, 12.656], [8.444, 2.411, 17.825], [8.849, 9.174, 17.922], [8.086, 1.773, 21.216], [6.464, 4.458, 13.328]]}, "structure_after_r2SCAN": {"cell_angstrom": [10.5, 10.5, 32.0], "elements": "O Si Si O O Si Si O O Si O O Si O O O O O Si O O O O O O O O O Si O O Si O O O Si Si O O O Si O O O Si O O Si O O Si Si Si O Si O O O O Si O O Si Si Si O Si Si O O O O Hf Hf O Hf Hf O O O Hf Hf O O O O O O O O O O Hf O O O Hf Hf Hf O O O O O O Hf O Hf O O O O O O O O O Hf Hf Hf O O O Hf O O O Hf O O Hf Hf Hf O O Hf O O Hf O O Hf O Hf O O C O C O O O O O O C C C O O C C O O O O O O O C C C O O C C O O O O", "tags": "100010111110100100110000101010101110111100001000010111000110101000100110121112112212122212122221121221112221121211222221211111121211212222111122111111111111111111111111111111111111", "positions_angstrom": [[10.287, 0.082, 9.868], [2.773, 7.508, 5.984], [5.548, 6.995, 6.788], [3.584, 1.217, 7.729], [2.565, 1.417, 10.069], [3.217, 6.475, 8.494], [10.371, 5.018, 10.5], [2.879, 2.865, 12.185], [4.388, 10.086, 9.843], [4.604, 9.797, 11.45], [8.24, 2.533, 9.101], [2.497, 7.604, 7.583], [2.434, 1.369, 11.688], [8.548, 8.969, 5.826], [0.393, 4.509, 6.562], [10.299, 8.992, 12.012], [6.854, 7.806, 7.3], [10.115, 5.268, 8.925], [3.935, 1.051, 9.273], [4.443, 8.209, 11.81], [9.142, 8.653, 8.396], [6.147, 5.694, 6.026], [2.276, 0.732, 5.596], [8.913, 0.657, 7.363], [1.364, 4.446, 10.773], [10.33, 0.14, 5.218], [0.905, 0.975, 12.081], [8.212, 4.478, 7.27], [10.21, 0.02, 11.503], [4.796, 1.503, 5.446], [9.181, 4.042, 11.036], [2.027, 4.667, 6.516], [3.069, 6.814, 10.029], [8.742, 0.392, 12.026], [5.134, 2.077, 9.673], [0.05, 9.358, 8.816], [5.3, 3.685, 9.446], [3.478, 0.221, 12.215], [6.084, 10.296, 11.898], [1.925, 7.677, 12.136], [6.69, 4.342, 6.727], [7.545, 0.778, 5.102], [4.416, 7.71, 5.831], [2.776, 3.269, 6.106], [7.329, 0.62, 11.281], [5.593, 3.934, 7.869], [2.401, 5.958, 5.548], [9.656, 5.201, 7.378], [9.346, 6.672, 6.767], [7.206, 2.228, 11.498], [8.824, 0.057, 5.831], [2.881, 4.267, 11.338], [0.571, 7.802, 11.272], [0.838, 8.265, 9.731], [1.202, 10.078, 5.924], [2.55, 5.073, 8.004], [4.798, 6.534, 8.148], [10.237, 6.423, 11.293], [3.934, 4.243, 10.087], [6.364, 1.635, 5.859], [6.606, 4.306, 10.192], [6.475, 1.238, 7.442], [7.856, 3.314, 10.484], [3.366, 1.736, 6.213], [7.773, 1.135, 8.425], [0.888, 9.844, 7.514], [3.304, 7.06, 11.602], [8.456, 7.984, 7.092], [6.737, 3.186, 5.614], [3.42, 5.55, 12.217], [7.427, 0.2, 9.701], [1.851, 8.677, 5.33], [5.264, 3.365, 22.368], [5.265, 2.353, 26.082], [1.742, 4.952, 21.036], [8.755, 3.347, 22.365], [1.803, 8.668, 22.356], [3.514, 1.205, 26.507], [2.184, 7.516, 20.468], [8.771, 9.984, 20.884], [3.511, 10.27, 24.979], [7.017, 10.269, 24.978], [8.671, 7.196, 20.79], [5.264, 3.606, 24.501], [3.571, 4.752, 22.806], [7.016, 8.896, 26.448], [10.514, 8.895, 26.459], [8.775, 8.858, 24.496], [0.916, 5.548, 16.154], [3.512, 6.457, 26.508], [7.018, 10.007, 22.808], [5.264, 0.881, 24.692], [10.512, 5.015, 24.984], [8.764, 6.134, 24.688], [7.015, 1.204, 26.506], [3.519, 10.017, 22.843], [6.989, 6.047, 21.223], [5.264, 7.604, 26.079], [10.339, 5.932, 21.071], [1.756, 8.858, 24.496], [8.766, 3.608, 24.499], [10.622, 7.489, 22.345], [7.018, 7.49, 22.658], [6.963, 5.954, 18.763], [1.763, 0.885, 24.69], [3.511, 5.017, 24.986], [5.263, 6.131, 24.693], [10.532, 0.814, 21.233], [7.017, 4.758, 22.821], [7.016, 3.646, 26.454], [1.783, 2.032, 20.833], [8.766, 0.884, 24.687], [3.18, 3.373, 15.837], [10.424, 4.757, 22.805], [1.763, 3.606, 24.503], [3.51, 8.897, 26.447], [7.014, 6.456, 26.506], [8.766, 2.351, 26.081], [7.014, 5.018, 24.983], [3.653, 5.997, 21.126], [5.265, 8.856, 24.496], [3.484, 7.466, 22.571], [1.779, 10.068, 20.924], [7.008, 0.791, 21.22], [10.448, 0.342, 18.781], [10.52, 2.241, 22.641], [5.289, 4.731, 20.863], [8.766, 7.604, 26.079], [5.319, 7.223, 20.821], [10.51, 3.644, 26.457], [8.777, 8.604, 22.323], [3.509, 0.84, 21.279], [1.761, 7.605, 26.08], [3.501, 2.244, 22.692], [10.511, 6.452, 26.508], [10.514, 10.266, 24.981], [10.514, 1.2, 26.508], [1.762, 6.132, 24.692], [5.263, 8.613, 22.349], [8.716, 4.705, 20.828], [7.012, 2.223, 22.65], [1.758, 3.429, 22.366], [3.514, 3.646, 26.458], [1.763, 2.351, 26.085], [7.484, 7.236, 13.395], [11.153, 6.587, 19.159], [9.607, 3.139, 18.101], [6.839, 0.467, 18.822], [6.227, 10.079, 18.348], [8.518, 6.101, 17.058], [5.243, 1.958, 20.852], [10.518, 10.004, 22.824], [4.063, 2.447, 17.771], [5.951, 2.392, 14.66], [0.958, 7.849, 16.442], [5.951, 3.357, 14.014], [1.894, 6.764, 19.412], [10.882, 3.129, 14.469], [2.879, 6.186, 18.888], [5.666, 9.219, 17.823], [7.752, 6.033, 17.912], [0.935, 6.696, 16.313], [3.139, 10.558, 15.6], [5.138, 9.725, 14.773], [7.39, 7.513, 11.092], [3.738, 6.976, 15.215], [10.553, 3.575, 18.641], [5.229, 10.001, 20.89], [10.889, 4.003, 13.724], [3.614, 2.91, 16.808], [4.136, 10.136, 15.183], [9.723, 10.04, 18.327], [10.862, 2.25, 15.21], [5.348, 5.613, 16.181], [4.54, 6.295, 15.7], [7.438, 7.374, 12.245], [8.662, 2.71, 17.542], [9.032, 9.269, 17.826], [8.763, 1.945, 20.823], [5.949, 4.325, 13.376]]}, "run_times": ["melt and quench of 2 cells with the learned potential PET-MAD, 64 runs (180 atoms): 2,877 to 6,051 s each on 4 vCPUs (AMD EPYC, Intel Xeon).", "r²SCAN relaxation, 117 runs (180 atoms): 285 to 1,718 s each on 16 vCPUs (AMD EPYC, Intel Xeon).", "HSE06 single point, 3 runs (180 atoms): 545 to 676 s each on 16 vCPUs (AMD EPYC).", "r²SCAN relaxation, 4 runs (180 atoms): 902 to 1,943 s each on 16 vCPUs (AMD EPYC, Intel Xeon)."]}